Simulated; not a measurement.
{"formula": "CaPtSn4", "space_group": "P2_1/m", "property": "orbital make-up of the electronic states", "method": {"name": "r²SCAN, with Löwdin's projections of the states", "program": "our DFT code", "known_error": "In our tests on 61 crystals, our DFT code and VASP agreed within 0.05 eV on a centre and 1 point on a share nine times in ten, but another choice of orbitals often changes a share by 10 to 60% of itself, and typically moves a centre by 0.1 eV, or by 0.3 for an early metal's d and 0.7 for a metal's p."}, "notes": ["Our DFT code projects the states on free atoms' orbitals, made orthogonal by Löwdin's method, and our own script averages over energy, so counts and shares are approximate.", "A shell's centre is the mean energy of the middle 80% of its filled states, over all its element's atoms, and its marks are the means around their 10% and 90% points. Its count includes its share of the bonds, so a formally empty shell has one too.", "Energies are from the Fermi level, and states are counted down to −12 eV, or −17 for Sn 5s and Sn 5p. A shell may have gaps between its marks, so its centre is a mean and needn't be a level. Weight in a distant band can pull a mark far out, and the centre too.", "Densities of states are of both spins, and are converged to about 5%, except beside narrow peaks and in dips. Those at the Fermi level are averaged over about 0.1 eV, so beside a steep edge they take in its tail.", "The rest of the states lies in shells that aren't named, such as most elements' outer s, or in no orbital, as between the atoms. Most metals' empty p shells aren't projected on, so their neighbours' counts and shares take in part of that weight.", "The empty d shell of Ca is projected on for the shares, and not for the counts.", "The d shell of Ca is wide enough to take in part of the neighbours' states, so its weight at the Fermi level can be too high.", "These states are calculated without spin–orbit coupling, which would split Pt 5d and Sn 5p.", "The remaining notes are on the crystal's structure and ground state.", "r²SCAN puts grey tin, the reference for Sn, about 0.1 eV per atom too far below white tin, the metal (against the real difference in Mehl et al., arXiv:2010.07168). So a metal's formation energy can be about 0.1 eV too high for each Sn atom, as our fit to measured intermetallics also finds, with a wide scatter. That changes its energy above the hull only where elemental Sn is a competing phase."], "values": {"filled_shells": {"Pt 5d": {"electrons_per_atom": 9.0, "centre_eV": -4.01, "lower_mark_eV": -5.6, "upper_mark_eV": -2.3}, "Sn 5s": {"electrons_per_atom": 1.6, "centre_eV": -7.33, "lower_mark_eV": -10.2, "upper_mark_eV": -2.1}, "Sn 5p": {"electrons_per_atom": 2.7, "centre_eV": -3.45, "lower_mark_eV": -8.0, "upper_mark_eV": -0.7}}, "states_at_the_fermi_level_per_eV_per_atom": 0.37, "mean_states_per_eV_per_atom_in_ranges_from_the_fermi_level": {"−1.5 to 0 eV": 0.37, "−0.3 to 0 eV": 0.38, "0 to 0.3 eV": 0.41, "0 to 1.5 eV": 0.5}, "shares_at_the_fermi_level_percent": {"Sn 5p": 59, "Sn 5s": 15, "Pt 5d": 10, "Ca 3d": 9, "the rest": 7}, "states_at_the_fermi_level_per_eV_per_atom_of_its_element": {"Ca 3d": 0.2, "Pt 5d": 0.22, "Sn 5s": 0.085, "Sn 5p": 0.33}}, "structure": {"cell": {"a": 4.339, "b": 7.86, "c": 8.993, "beta": 103.32}, "sites": [["Ca", "2e", 0.3613, 0.25, 0.7364], ["Pt", "2e", 0.7135, 0.25, 0.4193], ["Sn", "2a", 0, 0, 0], ["Sn", "2e", 0.5543, 0.25, 0.1089], ["Sn", "4f", 0.1888, 0.0354, 0.3702]], "relaxed_in": "r²SCAN", "starting_structure": "a calculated one from the Alexandria database"}, "ground_state": {"method": "r²SCAN", "program": "our DFT code", "energy_above_hull_meV_per_atom": 106, "magnetic_order": "none"}, "notes_on_the_results": {"notes": ["Within 1.5 eV of the Fermi level the density of states, per eV and atom and averaged over about 0.1 eV, is highest (0.63) at +1.25 eV. Within 1.5 eV of the Fermi level it is lowest (0.32) at −0.75 eV."]}, "run_times": {"this_property": ["Our DFT code, r²SCAN single point with density of states, 2 runs (12 atoms, 180 k-points, 1,152-point k-mesh for the density of states): 43 to 96 s each on 16 vCPUs.", "Of these, the runs added for the analysis of the shells (methods run: r²SCAN) used 11 vCPU-minutes.", "Of these, the runs added for the analysis of the Fermi level (methods run: r²SCAN) used 26 vCPU-minutes.", "A calculation may also rest on runs that weren't added for it."]}}